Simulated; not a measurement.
{"formula": "CrIrPt2", "space_group": "P4mm", "property": "plasma frequency and Fermi velocity", "method": {"name": "r²SCAN", "program": "The DFT code and BoltzTraP2 26.3.1", "known_error": "In our tests on 28 metals, its plasma frequencies missed the measured ones by 13% in the median and were mostly too high, most of all in the magnets Fe and FeSn, at 1.7 and 2.6 times the measured."}, "notes": ["BoltzTraP2 interpolated the bands from 387 irreducible k-points. The sums over the Fermi surface are at 300 K, without spin–orbit coupling. The plasma frequency is Drude's, unscreened. All electrons are taken to have one mean free path λ, which isn't calculated. Correlations that make electrons heavier are left out.", "These are the figures of the magnetic order that is given, and can change much with that order.", "The remaining notes are on the crystal's structure and ground state.", "r²SCAN puts the magnetic metals Cr, Fe and Co too low in energy beside many of their compounds, so one that has been made can seem unstable, most of all where that element is among its competing phases.", "r²SCAN can give a metal moments that are too large, or that the real one lacks, and can choose the wrong order."], "values": {"plasma_frequency_eV": 5.11, "rms_fermi_velocity_1e5_m_per_s": 4.25, "resistivity_times_mean_free_path_1e-16_ohm_m2": 8.91, "lowest_plasma_frequency_eV": 2.51, "highest_plasma_frequency_eV": 6.01, "resistivity_times_mean_free_path_along_best_axis_1e-16_ohm_m2": 6.62, "resistivity_times_mean_free_path_along_worst_axis_1e-16_ohm_m2": 29.0}, "structure": {"cell": {"a": 2.719, "c": 7.795}, "sites": [["Cr", "1a", 0, 0, 0], ["Ir", "1b", 0.5, 0.5, 0.2304], ["Pt", "1a", 0, 0, 0.4893], ["Pt", "1b", 0.5, 0.5, 0.7611]], "relaxed_in": "r²SCAN", "starting_structure": "a calculated one from the Alexandria database"}, "ground_state": {"method": "r²SCAN", "program": "dft", "energy_above_hull_meV_per_atom": 77, "magnetic_order": "antiferromagnetic"}, "notes_on_the_results": {"notes": ["The plasma frequency is 6.01 eV in the ab plane and 2.51 along c, with a root mean square of 5.11. On their own k-mesh, these sums have 0.80 states per eV and atom at the Fermi level.", "The resistivity times λ is 6.62 × 10⁻¹⁶ Ω m² in the ab plane and 29.0 along c, with a harmonic mean of 8.91."]}, "run_times": {"this_property": ["r²SCAN single point with band energies, 5 runs (8 atoms, 800 k-points, spin-polarised): from 20 s (bands at 65 k-points) to 58 s (bands at 320 k-points) on 16 vCPUs (Intel Xeon), summing to 3.5 min.", "BoltzTraP2, band interpolation and Boltzmann transport, 3 runs (8 atoms): from 5 s (18 bands, 65 irreducible k-points) to 9 s (20 bands, 387 irreducible k-points) on 4 vCPUs (AMD EPYC), summing to 21 s.", "Together these used 58 vCPU-minutes."]}}